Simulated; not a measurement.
{"formula": "V3MnPd12", "space_group": "P4/mmm", "property": "orbital make-up of the electronic states", "method": {"name": "r²SCAN, with Löwdin's projections of the states", "program": "our DFT code", "known_error": "In our tests on 61 crystals, our DFT code and VASP agreed within 0.05 eV on a centre and 1 point on a share nine times in ten, but another choice of orbitals often changes a share by 10 to 60% of itself, and typically moves a centre by 0.1 eV, or by 0.3 for an early metal's d and 0.7 for a metal's p."}, "notes": ["Our DFT code projects the states on free atoms' orbitals, made orthogonal by Löwdin's method, and our own script averages over energy, so counts and shares are approximate.", "A shell's centre is the mean energy of the middle 80% of its filled states, over all its element's atoms, and its marks are the means around their 10% and 90% points. Its count includes its share of the bonds, so a formally empty shell has one too.", "Energies are from the Fermi level, and states are counted down to −12 eV, or −17 for V 3d. A shell may have gaps between its marks, so its centre is a mean and needn't be a level. Weight in a distant band can pull a mark far out, and the centre too.", "Densities of states are of both spins, and are converged to about 5%, except beside narrow peaks and in dips. Those at the Fermi level are averaged over about 0.1 eV, so beside a steep edge they take in its tail.", "The rest of the states lies in shells that aren't named, such as most elements' outer s, or in no orbital, as between the atoms. Most metals' empty p shells aren't projected on, so their neighbours' counts and shares take in part of that weight.", "The remaining notes are on the crystal's structure and ground state.", "r²SCAN can give a metal moments that are too large, or that the real one lacks, and can choose the wrong order."], "caution": "The crystal's structure or ground state is in some doubt; see the notes after the results.", "structure": {"cell": {"a": 3.865, "c": 15.696}, "sites": [["V", "1a", 0, 0, 0], ["V", "2g", 0, 0, 0.2534], ["Mn", "1b", 0, 0, 0.5], ["Pd", "1c", 0.5, 0.5, 0], ["Pd", "1d", 0.5, 0.5, 0.5], ["Pd", "2h", 0.5, 0.5, 0.2476], ["Pd", "4i", 0, 0.5, 0.1238], ["Pd", "4i", 0, 0.5, 0.3708]], "relaxed_in": "r²SCAN", "starting_structure": "a calculated one from the Alexandria database"}, "values": {"filled_shells": {"V 3d": {"electrons_per_atom": 3.6, "centre_eV": -2.01, "lower_mark_eV": -4.7, "upper_mark_eV": -0.2}, "Mn 3d": {"electrons_per_atom": 5.4, "centre_eV": -3.05, "lower_mark_eV": -4.8, "upper_mark_eV": -1.2}, "Pd 4d": {"electrons_per_atom": 9.3, "centre_eV": -3.02, "lower_mark_eV": -4.9, "upper_mark_eV": -0.9}}, "states_at_the_fermi_level_per_eV_per_atom": 0.63, "mean_states_per_eV_per_atom_in_ranges_from_the_fermi_level": {"−1.5 to 0 eV": 1.13, "−0.3 to 0 eV": 1.0, "0 to 0.3 eV": 0.58, "0 to 1.5 eV": 0.68}, "shares_at_the_fermi_level_percent": {"Pd 4d": 52, "V 3d": 36, "Mn 3d": 1, "the rest": 11}, "states_at_the_fermi_level_per_eV_per_atom_of_its_element": {"V 3d": 1.21, "Mn 3d": 0.14, "Pd 4d": 0.44}}, "ground_state": {"method": "r²SCAN", "program": "our DFT code", "energy_above_hull_meV_per_atom": 8, "magnetic_order": "ferrimagnetic"}, "notes_on_the_results": {"notes": ["Within 1.5 eV of the Fermi level the density of states, per eV and atom and averaged over about 0.1 eV, is highest (1.37) at the lower end of that range. Within 1.5 eV of the Fermi level it is lowest (0.45) at +1.05 eV.", "The remaining notes are on the crystal's structure and ground state.", "In its magnetic order, a distortion shifts atoms by up to 0.02 Å, which is averaged out in the structure that is given."]}, "run_times": {"this_property": ["Our DFT code, r²SCAN single point with density of states (32 atoms, 7×7×7 k-mesh, 12×12×12 k-mesh for the density of states, spin-polarised): 15 min on 16 vCPUs (Intel Xeon)."]}}